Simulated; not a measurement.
{"formula": "CuGa6Sb7Te8Cl24", "space_group": "P-1", "property": "surface energy and band edges", "of": {"face": "(1 0 0)", "terminations": ["Cl, with Cl at 0.43 Å, Cl at 1.52 Å, Cl at 1.63 Å, GaCl2 at 1.78 Å, Cu at 2.04 Å, GaCl (out of GaCl2) at 2.31 Å and Cl at 2.56 Å beneath it as cut", "Cl, with Cl (out of GaCl2) at 0.18 Å, Ga at 1.22 Å, Cl at 1.61 Å and TeCl at 2.84 Å beneath it as cut"]}, "method": {"name": "r²SCAN+rVV10 on a slab", "program": "dft"}, "notes": ["The cut isn't flat, but goes round some atoms.", "The slab's two sides differ, so its energy and stress are their means, and any pair of numbers is in the order of the terminations.", "The slab is bare and stoichiometric. A learned potential (PET-OMat) chose its cut.", "The values leave out spin–orbit coupling.", "The remaining notes are on the crystal's structure and ground state.", "r²SCAN+rVV10 puts Cu's and Ag's filled d levels too high, so such a compound's gap is typically 1 to 2 eV too narrow, and can close.", "With spin–orbit coupling a gap in r²SCAN+rVV10 is usually too narrow, so it needn't be nearer the real one than the gap without."], "caution": "Some of these results are doubtful; see the notes after them.", "structure": {"cell": {"a": 11.68, "b": 11.967, "c": 12.315, "alpha": 112.16, "beta": 111.46, "gamma": 100.39}, "sites": [["Cu", "1a", 0, 0, 0], ["Ga", "2i", 0.0235, 0.7119, 0.798], ["Ga", "2i", 0.0807, 0.7833, 0.3932], ["Ga", "2i", 0.3762, 0.1659, 0.2416], ["Sb", "1e", 0.5, 0.5, 0], ["Sb", "2i", 0.2914, 0.1942, 0.6329], ["Sb", "2i", 0.352, 0.7761, 0.0945], ["Sb", "2i", 0.3564, 0.5377, 0.2573], ["Te", "2i", 0.2387, 0.5013, 0.9903], ["Te", "2i", 0.3922, 0.209, 0.8902], ["Te", "2i", 0.3925, 0.4688, 0.7223], ["Te", "2i", 0.4639, 0.8162, 0.3667], ["Cl", "2i", 0.0224, 0.1058, 0.6825], ["Cl", "2i", 0.0301, 0.7047, 0.9746], ["Cl", "2i", 0.0402, 0.325, 0.5562], ["Cl", "2i", 0.0515, 0.9184, 0.8433], ["Cl", "2i", 0.1197, 0.6537, 0.2412], ["Cl", "2i", 0.1593, 0.4199, 0.3799], ["Cl", "2i", 0.2019, 0.6889, 0.7877], ["Cl", "2i", 0.2432, 0.2273, 0.1161], ["Cl", "2i", 0.2748, 0.9104, 0.5696], ["Cl", "2i", 0.2656, 0.0333, 0.2814], ["Cl", "2i", 0.4836, 0.6554, 0.5734], ["Cl", "2i", 0.4754, 0.0737, 0.1365]], "relaxed_in": "r²SCAN+rVV10", "starting_structure": "a calculated one from the Materials Project", "slab": {"atoms": 138, "thickness_A": 30.3, "surface_cell": {"a": 11.97, "b": 12.31, "gamma": 112.2}}}, "values": {"mean_surface_energy_J_per_m2": null, "ionisation_energy_eV": null, "electron_affinity_eV": null}, "ground_state": {"method": "r²SCAN+rVV10", "program": "dft", "energy_above_hull_meV_per_atom": 0, "magnetic_order": "none"}, "notes_on_the_results": {"notes": ["As cut, the slab seems to have an electric field inside, from a polar cut or from charge that passes between its sides, and it wasn't relaxed. Another termination of this face needn't have one. Such a field tilts a slab's levels, and makes its energy depend on its thickness. So its figures are unreliable, and none is given as a value.", "The cut breaks 0.7 Sb–Cl (3.16 Å) bonds per nm², besides 0.7 Cu–Cl (2.97 Å) and 0.7 Sb–Cl (3.30 Å) contacts, for the two new faces together.", "The remaining notes are on the crystal's structure and ground state.", "The ground state's band edges weren't searched for again with spin–orbit coupling, so its gap with that may be too wide."], "on_the_method": {"known_error": "None applies, since it gives no value."}}, "run_times": {"this_property": ["The learned potential PET-OMat, first guess at the structure, which DFT may not use (46 atoms): 14 s on 4 vCPUs (Intel Xeon).", "The learned potential PET-OMat, screening and relaxations of candidate slabs, 5 runs (at most 128 atoms): from 94 s (1 face) to 11 min (12 faces) on 16 vCPUs, summing to 20 min.", "r²SCAN+rVV10 relaxation in a fixed cell, 3 runs (cell with vacuum): from 90 s (92 atoms, 4 k-points, 7 steps) to 3.5 min (138 atoms, 4 k-points, 10 steps) on 16 vCPUs, summing to 8.0 min.", "r²SCAN+rVV10 single point, 22 runs: from 15 s (46 atoms, 12 k-points) to 12 min (138 atoms, 25 k-points, cell with vacuum) on 16 vCPUs, summing to 85 min.", "r²SCAN+rVV10 single point with band energies, 3 runs: from 12 s (46 atoms, 8 k-points, bands at 1 k-point) to 4.8 min (138 atoms, 9 k-points, bands at 14 k-points, cell with vacuum) on 16 vCPUs (AMD EPYC), summing to 5.3 min.", "HSE06 single point with band energies (46 atoms, 8 k-points, bands at 1 k-point): 45 s on 32 vCPUs (AMD EPYC).", "Together these used 32 vCPU-hours.", "These runs were for 7 cuts of its faces together."]}}